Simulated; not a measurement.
{"material": "amorphous SiO₂/largely crystalline HfO₂ with an oxide layer of 75% Y and 25% Gd", "family": "dipole layers between amorphous silica and largely crystalline hafnia", "design": {"dopant": "Y", "codopant": "Gd", "share": 25}, "added_cations_1e14_per_cm2": {"Gd": 1.81, "Y": 5.44}, "method": "Learned potentials made this structure. NEP89 quenched the two films, and PET-MAD relaxed them, and then, with every mass set to 25 u, melted the middle of the stack at 5000 K, held it at 3200 K for 4.5 ps, cooled it to 1400 K in 9 ps and then to 100 K, and relaxed it. r²SCAN in VASP at 420 eV (PAW, Γ point, dipole correction) then relaxed it for up to 12 steps, towards 0.12 eV/Å. Atoms tagged 0 stayed where the potentials put them, and those tagged 2 moved as one body. A threshold shift is the vacuum step of a blank, which is the same stack with a layer of HfO₂, less this stack's. The learned potential is poor for open 4f shells, so it melted Y in place of Gd, and only the DFT relaxation tells the two apart. There Gd is trivalent, with its 4f electrons held in the core, so their levels are left out of the gap. Our DFT code has no PAW file of Eu, Gd or Yb with 4f in the core, so VASP calculated these cells. The undoped ones are our DFT code's.", "check_against_measurements": "This method missed its check: for six elements, differences between mean shifts were 0.32 V off, where 0.25 was allowed and predicting no change gives 0.44. That supports a large change's direction, and not its size. The other quantities are unchecked. Measured with Gd alone, in other stacks: about −0.35 V from a cap of unknown dose, though +0.11 V without the gate's silicon overlayer (Caraveo-Frescas et al., Applied Physics Letters, 2012). Measured with Y alone, in other stacks: −0.14 V for 0.1 nm of its oxide, and −0.22 V for 0.7 nm (Zheng et al., IEEE Transactions on Electron Devices, 2022).", "limits": "There is no silicon channel, gate metal or fixed charge, and the layer was put at the interface by hand. The potentials have no explicit long-range electrostatics. PET-MAD's energies favour large dipoles more than r²SCAN's do, so it probably exaggerates differences between layers. The slab's free faces can set its gap. The melt's height is fixed by an assumed volume for each oxide, which the added thickness mostly repeats.", "note": "This is one small glass. Its step scatters from glass to glass by 0.6 to 1.2 V, depending on the layer, so only the mean of many is a prediction. A state's shares are of its weight inside VASP's PAW spheres, and another division would give other shares.", "zero_of_the_shifts": "The blank only adds HfO₂ to HfO₂, which should shift nothing, yet its vacuum step lies 0.26 ± 0.05 V from that of the stack with no layer, for an unknown cause. So the zero of these shifts is unsure by about that much, and those from the blank were mostly more negative than the measured ones.", "threshold_shift_of_all_cells_V": {"mean": -0.417, "standard_error": 0.066, "cells": 128, "mean_from_the_stack_with_no_layer": -0.152}, "r2SCAN": {"vacuum_step_hafnia_less_silica_eV": -0.405, "slab_gap_eV": 4.42, "highest_filled_state_shares": {"O": 0.95, "Si": 0.0, "Hf": 0.04, "Y": 0.0, "Gd": 0.0}, "lowest_empty_state_shares": {"O": 0.13, "Si": 0.0, "Hf": 0.84, "Y": 0.01, "Gd": 0.02}, "threshold_shift_V": -0.977, "largest_force_left_eV_per_angstrom": 0.585, "dopants": {"Gd": {"effective_coordination_number": 5.95, "oxygen_bond_angstrom": 2.326, "share_of_its_oxygens_on_Si": 0.46, "share_of_its_oxygens_on_Hf": 0.77}, "Y": {"effective_coordination_number": 5.44, "oxygen_bond_angstrom": 2.264, "share_of_its_oxygens_on_Si": 0.63, "share_of_its_oxygens_on_Hf": 0.53}}, "Si_O_Si_bridges": 37, "oxygens_on_one_Si": 22, "O_O_bonds": 0}, "structure_from_the_learned_potentials": {"cell_angstrom": [10.5, 10.5, 29.0], "elements": "O O O O O O O O Si O Si O O O Si O Si O O Si O Si O O Si Si Si O O O Si O O O Si O Si O O O Si O O O O O O O O Si Si Si Si O Si O O O O Si O O Si O Si O Si O O O Si Si Hf O O Hf Hf O O O O Hf O O O O O Hf O Hf O O O O Hf O O Hf O Hf O Hf O O O O O O Hf O O O O Hf Hf Hf O Hf O O Hf O O O Hf O Hf O O O Hf Hf O O Hf O Hf O O O Hf O Hf O O Y Y O O O O O Y Y O Y O Y O O O O Gd Gd", "tags": "00101010110110110010100000011110010101010110100010100010111100111010101121212222121221211112112121121212221122221211212211212212212211211112121111111111111111111111", "positions_angstrom": [[5.346, 7.885, 5.397], [6.791, 5.822, 5.798], [5.227, 6.801, 13.879], [0.037, 2.566, 6.613], [5.001, 8.939, 12.12], [3.437, 4.273, 8.032], [7.461, 4.807, 12.662], [1.665, 0.792, 5.645], [4.423, 9.768, 10.828], [4.117, 2.472, 9.806], [1.586, 2.216, 6.407], [7.417, 4.916, 9.895], [9.718, 7.336, 10.946], [2.336, 8.826, 7.144], [6.974, 10.236, 9.241], [1.734, 3.375, 9.956], [7.77, 0.373, 6.246], [4.191, 5.452, 5.774], [5.557, 6.066, 11.15], [1.474, 7.513, 7.62], [4.37, 2.023, 12.553], [8.383, 5.905, 6.067], [7.542, 0.557, 7.841], [5.347, 9.317, 7.594], [9.937, 8.491, 5.857], [5.214, 8.133, 8.708], [2.143, 9.734, 5.782], [1.048, 3.625, 12.75], [1.938, 0.848, 14.853], [4.081, 8.37, 9.843], [8.404, 0.339, 11.895], [5.153, 6.782, 7.793], [8.458, 3.424, 7.933], [10.461, 7.447, 13.433], [2.932, 2.97, 8.847], [3.094, 10.404, 11.416], [5.375, 6.476, 6.196], [4.252, 8.999, 14.748], [8.534, 5.994, 7.692], [7.847, 7.515, 13.02], [9.028, 3.075, 6.435], [5.512, 0.151, 9.966], [9.978, 5.115, 9.547], [8.937, 9.77, 5.947], [1.362, 5.735, 11.297], [9.098, 7.178, 5.321], [3.725, 9.862, 5.341], [1.899, 6.135, 6.84], [8.121, 0.197, 10.299], [8.52, 4.809, 8.803], [3.987, 7.368, 14.888], [2.922, 4.879, 6.601], [5.168, 9.394, 5.965], [10.449, 7.977, 7.312], [7.968, 8.634, 16.448], [0.84, 8.941, 5.078], [6.739, 8.564, 9.298], [9.324, 9.575, 12.347], [6.989, 0.33, 12.719], [9.332, 7.941, 12.446], [6.382, 10.398, 5.532], [2.355, 1.893, 7.794], [0.274, 6.374, 10.193], [5.99, 3.41, 11.332], [4.428, 2.981, 11.316], [8.192, 1.866, 5.738], [4.792, 0.88, 18.398], [2.261, 3.598, 5.809], [1.35, 7.14, 9.206], [8.988, 4.465, 5.583], [1.792, 4.124, 11.411], [6.63, 4.92, 11.273], [3.969, 2.394, 23.497], [4.563, 9.811, 18.699], [2.68, 4.148, 23.867], [2.071, 4.325, 17.112], [1.304, 4.146, 22.397], [0.182, 9.397, 22.1], [7.961, 5.89, 21.906], [7.956, 9.392, 21.906], [8.493, 2.376, 15.162], [3.966, 9.394, 23.497], [9.483, 8.291, 16.618], [5.435, 5.896, 22.099], [5.12, 7.645, 23.918], [8.473, 2.933, 17.808], [2.708, 9.395, 21.914], [5.091, 2.851, 16.171], [1.964, 6.053, 18.205], [1.719, 0.693, 16.883], [1.792, 0.59, 20.219], [7.926, 7.643, 23.858], [8.734, 0.574, 18.805], [7.082, 4.1, 20.198], [1.303, 7.648, 22.398], [1.547, 2.446, 17.965], [2.675, 0.645, 23.868], [2.739, 9.224, 19.759], [1.498, 7.677, 20.232], [3.972, 5.894, 23.495], [8.893, 5.355, 14.988], [6.555, 4.146, 22.392], [6.722, 0.576, 20.317], [10.366, 7.647, 23.922], [5.122, 4.145, 23.919], [2.678, 7.648, 23.87], [3.814, 1.256, 17.111], [1.55, 4.188, 20.369], [9.214, 9.394, 23.489], [2.711, 5.898, 21.913], [0.184, 2.397, 22.101], [5.43, 9.397, 22.102], [3.512, 4.139, 18.743], [9.216, 2.396, 23.49], [7.936, 9.333, 19.767], [7.093, 5.876, 14.378], [5.118, 0.646, 23.921], [2.526, 2.49, 19.805], [7.924, 0.648, 23.854], [10.364, 0.646, 23.918], [9.41, 4.384, 16.622], [10.309, 0.752, 16.294], [7.927, 4.148, 23.867], [6.705, 7.713, 20.247], [6.547, 0.647, 22.389], [7.958, 2.404, 21.906], [8.474, 1.098, 16.781], [0.187, 5.898, 22.106], [10.369, 4.144, 23.92], [9.184, 7.815, 19.592], [1.301, 0.646, 22.396], [9.216, 5.894, 23.492], [1.774, 9.472, 17.936], [5.393, 1.513, 14.836], [6.55, 7.646, 22.388], [9.41, 5.465, 18.332], [2.908, 5.791, 19.839], [0.507, 3.447, 15.75], [6.19, 1.665, 17.844], [2.71, 2.393, 21.915], [7.882, 6.002, 19.61], [5.432, 2.397, 22.101], [7.567, 2.237, 19.584], [6.652, 5.963, 18.15], [3.437, 4.298, 11.639], [6.947, 2.476, 13.481], [3.875, 6.891, 11.961], [9.061, 1.715, 12.447], [2.737, 6.813, 13.963], [3.968, 7.478, 19.645], [7.186, 8.979, 17.858], [3.446, 3.844, 15.827], [6.417, 9.033, 13.866], [0.255, 7.384, 18.094], [0.633, 5.733, 16.33], [0.741, 5.698, 14.184], [4.055, 6.91, 16.394], [3.608, 0.34, 13.6], [6.264, 4.144, 15.116], [7.7, 10.04, 15.602], [7.004, 7.571, 15.659], [4.346, 1.722, 19.679], [0.04, 1.977, 14.198], [5.366, 7.632, 17.994]]}, "structure_after_r2SCAN": {"cell_angstrom": [10.5, 10.5, 29.0], "elements": "O O O O O O O O Si O Si O O O Si O Si O O Si O Si O O Si Si Si O O O Si O O O Si O Si O O O Si O O O O O O O O Si Si Si Si O Si O O O O Si O O Si O Si O Si O O O Si Si Hf O O Hf Hf O O O O Hf O O O O O Hf O Hf O O O O Hf O O Hf O Hf O Hf O O O O O O Hf O O O O Hf Hf Hf O Hf O O Hf O O O Hf O Hf O O O Hf Hf O O Hf O Hf O O O Hf O Hf O O Y Y O O O O O Y Y O Y O Y O O O O Gd Gd", "tags": "00101010110110110010100000011110010101010110100010100010111100111010101121212222121221211112112121121212221122221211212211212212212211211112121111111111111111111111", "positions_angstrom": [[5.346, 7.885, 5.397], [6.791, 5.822, 5.798], [5.529, 6.739, 13.813], [0.037, 2.566, 6.613], [5.281, 8.847, 12.043], [3.437, 4.273, 8.032], [7.587, 4.691, 12.644], [1.665, 0.792, 5.645], [4.534, 9.697, 10.858], [4.132, 2.508, 9.809], [1.586, 2.216, 6.407], [7.428, 4.702, 9.901], [9.762, 7.408, 10.809], [2.336, 8.826, 7.144], [6.993, 10.231, 9.233], [1.731, 3.366, 9.955], [7.77, 0.373, 6.246], [4.191, 5.452, 5.774], [5.676, 5.999, 11.143], [1.474, 7.513, 7.62], [3.94, 2.119, 12.546], [8.383, 5.905, 6.067], [7.542, 0.557, 7.841], [5.347, 9.317, 7.594], [9.937, 8.491, 5.857], [5.214, 8.133, 8.708], [2.143, 9.734, 5.782], [1.137, 3.674, 12.762], [2.346, 0.825, 14.947], [4.11, 8.335, 9.857], [8.452, 0.376, 11.866], [5.153, 6.782, 7.793], [8.458, 3.424, 7.933], [10.738, 7.518, 13.232], [2.932, 2.97, 8.847], [3.234, 10.251, 11.553], [5.375, 6.476, 6.196], [4.66, 8.94, 14.765], [8.534, 5.994, 7.692], [8.09, 7.36, 12.967], [9.028, 3.075, 6.435], [5.53, 0.144, 9.943], [9.984, 5.128, 9.514], [8.937, 9.77, 5.947], [1.322, 5.738, 11.281], [9.098, 7.178, 5.321], [3.725, 9.862, 5.341], [1.899, 6.135, 6.84], [8.14, 0.203, 10.28], [8.52, 4.809, 8.803], [4.379, 7.312, 14.906], [2.922, 4.879, 6.601], [5.168, 9.394, 5.965], [10.449, 7.977, 7.312], [8.584, 8.507, 16.162], [0.84, 8.941, 5.078], [6.759, 8.559, 9.269], [9.266, 9.54, 12.322], [7.029, 0.407, 12.705], [9.493, 7.929, 12.35], [6.382, 10.398, 5.532], [2.355, 1.893, 7.794], [0.301, 6.38, 10.144], [5.942, 3.339, 11.506], [4.36, 3.017, 11.345], [8.192, 1.866, 5.738], [5.47, 0.642, 18.198], [2.261, 3.598, 5.809], [1.402, 7.131, 9.189], [8.988, 4.465, 5.583], [1.817, 4.16, 11.387], [6.683, 4.801, 11.301], [4.79, 2.117, 23.207], [5.248, 9.556, 18.437], [3.501, 3.87, 23.577], [2.155, 4.1, 16.961], [2.124, 3.868, 22.107], [1.002, 9.119, 21.81], [8.782, 5.612, 21.616], [8.777, 9.114, 21.616], [8.767, 2.148, 15.032], [4.787, 9.117, 23.208], [10.058, 8.004, 16.315], [6.255, 5.618, 21.809], [5.941, 7.367, 23.628], [8.866, 2.785, 17.637], [3.528, 9.117, 21.624], [5.11, 3.033, 16.2], [2.609, 5.806, 17.906], [2.042, 0.5, 16.871], [2.68, 0.318, 19.897], [8.746, 7.366, 23.568], [9.413, 0.479, 18.678], [7.765, 3.921, 19.969], [2.124, 7.37, 22.109], [1.95, 2.247, 17.893], [3.496, 0.367, 23.578], [3.502, 8.932, 19.476], [2.307, 7.355, 19.962], [4.792, 5.617, 23.205], [9.2, 5.262, 14.83], [7.376, 3.868, 22.102], [7.43, 0.217, 20.079], [11.187, 7.37, 23.632], [5.943, 3.867, 23.629], [3.498, 7.37, 23.58], [4.215, 1.185, 17.258], [2.469, 3.896, 20.062], [10.035, 9.117, 23.2], [3.532, 5.621, 21.623], [1.005, 2.119, 21.811], [6.251, 9.119, 21.812], [4.284, 3.834, 18.209], [10.037, 2.118, 23.2], [8.76, 9.196, 19.509], [7.38, 5.796, 14.332], [5.938, 0.368, 23.631], [3.398, 2.2, 19.439], [8.745, 0.37, 23.565], [11.185, 0.368, 23.629], [9.553, 4.457, 16.676], [10.686, 0.5, 16.215], [8.748, 3.87, 23.578], [7.519, 7.421, 19.931], [7.368, 0.369, 22.099], [8.779, 2.126, 21.616], [8.822, 0.945, 16.596], [1.008, 5.62, 21.816], [11.19, 3.866, 23.631], [9.963, 7.599, 19.344], [2.122, 0.368, 22.107], [10.037, 5.616, 23.202], [2.363, 9.176, 17.753], [5.499, 1.669, 14.822], [7.371, 7.369, 22.099], [10.35, 5.035, 18.44], [3.622, 5.557, 19.499], [0.579, 3.303, 15.782], [6.861, 1.233, 17.547], [3.53, 2.115, 21.625], [8.805, 5.791, 19.481], [6.252, 2.119, 21.811], [8.079, 1.999, 19.367], [7.904, 5.71, 17.706], [3.459, 4.433, 11.537], [7.181, 2.489, 13.582], [4.054, 6.884, 12.003], [9.212, 1.691, 12.4], [3.032, 6.831, 14.072], [4.764, 7.175, 19.393], [7.959, 8.913, 17.644], [3.468, 3.77, 15.559], [6.735, 8.943, 13.741], [0.984, 7.245, 17.818], [0.919, 5.622, 16.206], [0.902, 5.742, 14.088], [4.681, 6.794, 16.361], [3.956, 0.346, 13.668], [6.512, 4.171, 15.241], [8.253, 9.87, 15.306], [7.436, 7.497, 15.569], [5.304, 1.577, 19.51], [0.366, 1.875, 14.136], [6.233, 7.384, 17.811]]}, "run_times": ["melt and quench of 2 cells with the learned potential PET-MAD, 64 runs (164 atoms): 2,762 to 4,802 s each on 4 vCPUs (AMD EPYC, Intel Xeon).", "r²SCAN relaxation in VASP, 128 runs (164 atoms): 996 to 7,577 s each on 16 vCPUs (AMD EPYC, Intel Xeon).", "HSE06 single point in VASP, 4 runs (164 atoms): 1,537 to 2,194 s each on 16 vCPUs (AMD EPYC, Intel Xeon)."]}